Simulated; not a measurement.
{"formula": "YPt6Al", "space_group": "P4/mmm", "property": "electric field gradients and quadrupole couplings", "method": {"name": "r²SCAN", "program": "dft", "known_error": "These runs use's own PAW data, which differ from the ground state's."}, "notes": ["The gradients are for atoms at rest. Vzz is the tensor's principal value of largest size. A coupling is the size of eQVzz/h, for the isotope's tabulated quadrupole moment Q (Stone, IAEA, INDC(NDS)-0833, 2021). A site's number counts its element's sites in the structure's order.", "Spin–orbit coupling is left out, which can move the gradients at and beside Pt. In our tests it moved some heavy elements' by next to nothing, and Bi's in Bi₂Se₃ by over half."], "caution": "Some of these results are doubtful; see the notes after them.", "values": {"sites": {"Y": {"Vzz_1e21_V_per_m2": 0.75, "asymmetry": 0.0}, "Pt1": {"Vzz_1e21_V_per_m2": -15.6, "asymmetry": 0.0, "Vzz_axis": "along c"}, "Pt2": {"Vzz_1e21_V_per_m2": -3.42, "asymmetry": 0.0, "Vzz_axis": "along c"}, "Pt3": {"Vzz_1e21_V_per_m2": -8.11, "asymmetry": 0.05, "Vzz_axis": "at right angles to c"}, "Al": {"Vzz_1e21_V_per_m2": -0.48, "asymmetry": 0.0, "isotope": "27Al", "quadrupole_coupling_size_MHz": 1.71, "highest_NQR_line_MHz": 0.512}}}, "structure": {"cell": {"a": 4.02, "c": 7.907}, "sites": [["Y", "1a", 0, 0, 0], ["Pt", "1c", 0.5, 0.5, 0], ["Pt", "1d", 0.5, 0.5, 0.5], ["Pt", "4i", 0, 0.5, 0.2676], ["Al", "1b", 0, 0, 0.5]], "relaxed_in": "r²SCAN", "starting_structure": "a calculated one from the Alexandria database"}, "ground_state": {"method": "r²SCAN", "program": "dft", "energy_above_hull_meV_per_atom": 19, "magnetic_order": "none"}, "notes_on_the_results": {"notes": ["By Löwdin's projections in the DFT code, Pt1's d orbitals hold 9.01 electrons, and dxy + dx²−y² − (dxz + dyz)/2 − dz² is +0.06, with z along the axis of Vzz; Pt2's d orbitals hold 8.95 electrons, and dxy + dx²−y² − (dxz + dyz)/2 − dz² is +0.06, with z along the axis of Vzz; Pt3's d orbitals hold 9.00 electrons, and dxy + dx²−y² − (dxz + dyz)/2 − dz² is +0.07, with z along the axis of Vzz. These counts move charge from anions to cations, so they compare only between sites with like neighbours, and to about 0.03 electron. A positive imbalance makes Vzz more positive, but uneven p orbitals, which aren't counted, often outweigh it.", "The gradient at Pt1, Pt2 and Pt3 is what is left of large parts that cancel.", "At Y and Al, a coarser mesh of k-points may change the gradient by up to a quarter, or by 0.04 × 10²¹ V/m² where it is small.", "We haven't compared a gradient at Pt1, Pt2 and Pt3 with measurement, so the known error doesn't cover it."]}, "run_times": {"this_property": ["r²SCAN single point with electric field gradients (8 atoms, 3,150 k-points): 31 s on 4 vCPUs (Intel Xeon).", "r²SCAN single point with electric field gradients on a coarser k-mesh as a check (8 atoms, 1,440 k-points): 50 s on 4 vCPUs (Intel Xeon).", "r²SCAN single point (8 atoms, 648 k-points): 21 s on 4 vCPUs (AMD EPYC).", "Together these used 6.8 vCPU-minutes."]}}